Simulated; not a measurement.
{"formula": "Ba3EuRu2O9", "space_group": "P6_3/mmc", "property": "band gap", "method": {"name": "HSE06, without phonons or spin–orbit coupling", "program": "dft", "known_error": "In our one test on a magnet of a 4d or 5d metal HSE06's gap was about 2 eV wider than the measured one, and in 44 magnetic insulators of 3d metals it missed by 0.7 eV on average."}, "notes": ["The least direct gap is taken within one spin.", "HSE06 with spin–orbit coupling isn't set up here for magnets.", "Spin–orbit coupling, which is left out, splits a partly filled f shell, and may change this gap markedly.", "The remaining notes are on the crystal's structure and ground state.", "r²SCAN puts Eu's filled 4f levels too high, which narrows the gap of a compound of divalent Eu or closes it, and its volume can be 5% too small. It also binds trivalent Eu too weakly, by about 0.6 eV for each Eu atom beyond its usual error, in our test against measurement.", "Without a U, r²SCAN can turn an insulating oxide or halide with moments into a metal.", "r²SCAN can give a metal moments that are too large, or that the real one lacks, and can choose the wrong order."], "caution": "Some of these results are doubtful; see the notes after them.", "values": {"band_gap_eV": 0.83, "gap_type": "between opposite spins", "valence_top_at": "H", "conduction_bottom_at": "A", "least_direct_gap_eV": 1.21, "least_direct_gap_at": "M", "band_gap_with_spin_orbit_eV": null}, "structure": {"cell": {"a": 5.938, "c": 14.748}, "sites": [["Ba", "2b", 0, 0, 0.25], ["Ba", "4f", "1/3", "2/3", 0.1025], ["Eu", "2a", 0, 0, 0], ["Ru", "4f", "1/3", "2/3", 0.6619], ["O", "6h", 0.5125, 0.025, 0.25], ["O", "12k", 0.1774, 0.3548, 0.5918]], "relaxed_in": "r²SCAN", "starting_structure": "a calculated one from the Materials Project"}, "ground_state": {"method": "r²SCAN", "program": "dft", "energy_above_hull_meV_per_atom": 0, "band_gap_eV": 0.0, "magnetic_order": "ferrimagnetic", "kind_of_order_is_decided_in_this_method": false}, "notes_on_the_results": {"notes": ["The valence top is in the majority spin, and the conduction bottom in the other.", "HSE06's state is the lower of two that were found with the d or f orbitals filled differently, by 46 meV per atom.", "HSE06 can hold up moments and open a false gap in a compound of a 4d or 5d metal that is really a metal, as many ruthenates and molybdates are.", "The structure was relaxed as a metal's, since r²SCAN leaves it no gap.", "The remaining notes are on the crystal's structure and ground state.", "Its Eu has a moment of about 6 μB, which marks it as trivalent, or nearly so. The real trivalent ion has no moment in its ground state, since its orbital moment, which is left out here, cancels its spin. r²SCAN also puts its one empty majority-spin 4f level at or just above the Fermi level, which closes any real gap or makes it far too narrow.", "The magnetic order is undecided, since the lowest states are too close to rank with confidence.", "The Ru ions lie on a symmetry axis and, by a rough count from the net moment, may have their d level partly filled, and no run started from a Jahn–Teller distortion that alternates from ion to ion. So r²SCAN could have missed a gap that needs such a distortion, or an order of the orbitals or charges.", "In its magnetic order, a distortion shifts atoms by up to 0.06 Å, which is averaged out in the structure that is given.", "The ground state leaves out spin–orbit coupling, which is strong on Ru, and can change or remove the moments, and with them the order and any gap."]}, "run_times": {"this_property": ["HSE06 single point with band energies (30 atoms, 50 k-points, bands at 4 k-points, spin-polarised): 38 min on 32 vCPUs (AMD EPYC).", "PBEsol+U single point, 4 runs (30 atoms, 9 k-points, spin-polarised): 71 s to 10 min each on 4 vCPUs (AMD EPYC), summing to 24 min.", "PBEsol+U single point (30 atoms, 9 k-points, spin-polarised): 3.4 min on 16 vCPUs (AMD EPYC).", "PBEsol+U search for the lowest filling of the orbitals (30 atoms, 9 k-points, spin-polarised, light settings): 6.0 min on 4 vCPUs (AMD EPYC).", "PBEsol+U single point, 3 runs (30 atoms, 9 k-points, spin-polarised): 21 s to 3.2 min each on 4 vCPUs (AMD EPYC), summing to 6.3 min.", "HSE06 single point with band energies (30 atoms, 50 k-points, bands at 4 k-points, spin-polarised): 3.3 min on 32 vCPUs (AMD EPYC).", "Together these used 25 vCPU-hours."]}}